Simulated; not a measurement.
{"formula": "MnCu15Au4", "space_group": "P4/mmm", "property": "Bader charges", "method": {"name": "r²SCAN, with Bader's analysis of the density", "program": "our DFT code", "known_error": "In our tests on over 100 crystals, our DFT code's and VASP's mean charges of an element differed by 0.01 e in the median, and by about 0.3 e at most, in perchlorates, where our DFT code's match a calculation with all the electrons."}, "notes": ["Sites are numbered by element in the order of the structure's list, and are given only where an element's atoms differ by 0.05 e or more.", "A Bader charge is not an oxidation state: in a salt it's usually smaller, and in an alloy it also counts how the atoms share the space.", "Our own script averages the atoms' charges, and gives any maximum of the density on a bond between two like atoms of a non-metal or metalloid to those atoms.", "Electrons between the atoms, as in an electride, count as an atom's unless the density has a maximum there.", "The values leave out spin–orbit coupling.", "The remaining notes are on the crystal's structure and ground state.", "r²SCAN can give a metal moments that are too large, or that the real one lacks, and can choose the wrong order."], "values": {"mean_charges_e": {"Mn": 0.7, "Cu": 0.11, "Au": -0.59}, "charges_of_unlike_sites_e": {"Cu1": -0.2, "Cu2": 0.19, "Cu3": 0.2, "Cu4": 0.2, "Cu5": -0.02, "Cu6": 0.19}, "mean_basin_volumes_Å3": {"Mn": 11.2, "Cu": 11.6, "Au": 18.1}}, "structure": {"cell": {"a": 3.716, "c": 18.654}, "sites": [["Mn", "1a", 0, 0, 0], ["Cu", "1c", 0.5, 0.5, 0], ["Cu", "2e", 0, 0.5, 0.5], ["Cu", "2h", 0.5, 0.5, 0.1972], ["Cu", "2h", 0.5, 0.5, 0.399], ["Cu", "4i", 0, 0.5, 0.096], ["Cu", "4i", 0, 0.5, 0.2984], ["Au", "2g", 0, 0, 0.1978], ["Au", "2g", 0, 0, 0.3993]], "relaxed_in": "r²SCAN", "starting_structure": "a calculated one from the Alexandria database"}, "ground_state": {"method": "r²SCAN", "program": "our DFT code", "energy_above_hull_meV_per_atom": 25, "magnetic_order": "antiferromagnetic"}, "run_times": {"this_property": ["Our DFT code, r²SCAN single point with Bader charges (40 atoms, 450 k-points, spin-polarised): 11 min on 16 vCPUs (Intel Xeon)."]}}